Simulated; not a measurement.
{"formula": "Ti3InGa2", "space_group": "P4/mmm", "property": "plasma frequency and Fermi velocity", "method": {"name": "r²SCAN", "program": "The DFT code and BoltzTraP2 26.3.1", "known_error": "In our tests on 28 metals, its plasma frequencies missed the measured ones by 13% in the median and were mostly too high, most of all in the magnets Fe and FeSn, at 1.7 and 2.6 times the measured."}, "notes": ["BoltzTraP2 interpolated the bands from 507 irreducible k-points. The sums over the Fermi surface are at 300 K, without spin–orbit coupling. The plasma frequency is Drude's, unscreened. All electrons are taken to have one mean free path λ, which isn't calculated. Correlations that make electrons heavier are left out."], "structure": {"cell": {"a": 2.878, "c": 12.035}, "sites": [["Ti", "1a", 0, 0, 0], ["Ti", "2g", 0, 0, 0.3129], ["In", "1d", 0.5, 0.5, 0.5], ["Ga", "2h", 0.5, 0.5, 0.1582]], "relaxed_in": "r²SCAN", "starting_structure": "a calculated one from the Alexandria database"}, "values": {"plasma_frequency_eV": 4.23, "rms_fermi_velocity_1e5_m_per_s": 4.37, "resistivity_times_mean_free_path_1e-16_ohm_m2": 12.5, "lowest_plasma_frequency_eV": 2.44, "highest_plasma_frequency_eV": 4.89, "resistivity_times_mean_free_path_along_best_axis_1e-16_ohm_m2": 9.25, "resistivity_times_mean_free_path_along_worst_axis_1e-16_ohm_m2": 41.7}, "ground_state": {"method": "r²SCAN", "program": "dft", "energy_above_hull_meV_per_atom": 23, "magnetic_order": "none"}, "notes_on_the_results": {"notes": ["The plasma frequency is 4.89 eV in the ab plane and 2.44 along c, with a root mean square of 4.23. On their own k-mesh, these sums have 0.60 states per eV and atom at the Fermi level.", "The resistivity times λ is 9.25 × 10⁻¹⁶ Ω m² in the ab plane and 41.7 along c, with a harmonic mean of 12.5."]}, "run_times": {"this_property": ["r²SCAN single point with band energies, 4 runs (6 atoms, 484 k-points): from 12 s (bands at 90 k-points) to 17 s (bands at 320 k-points) on 4 vCPUs (AMD EPYC), summing to 60 s.", "r²SCAN single point with band energies (6 atoms, 484 k-points, bands at 507 k-points): 8 s on 16 vCPUs (AMD EPYC).", "BoltzTraP2, band interpolation and Boltzmann transport, 3 runs (6 atoms, 4 bands): from 3 s (207 irreducible k-points) to 7 s (507 irreducible k-points) on 4 vCPUs (AMD EPYC), summing to 14 s.", "Together these used 7.1 vCPU-minutes."]}}